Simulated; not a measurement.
{"formula": "Ca2Au3Zn4Al", "space_group": "P-4m2", "property": "relaxed structure and formation energy", "method": {"name": "r²SCAN", "program": "our DFT code", "known_error": "On alloys and other crystals with few anions or none in our tests, it missed measured formation enthalpies by 0.05 eV per atom and volumes by 1.5% on average. Its competing phases and elements may have used any of our builds. Put on one zero, their energies agreed within 0.13 meV per atom in nine of ten, but about one magnetic run in fifty ended in another state."}, "notes": ["A learned potential took the relaxation's first steps, and DFT finished it. No distortion of lower symmetry was looked for, except any that an order of spins or orbitals brings, so the crystal may be unstable against one.", "The values with spin–orbit coupling rest on a further run, with no atom moved. All the others leave it out. In our tests on six compounds, our DFT code and VASP differed by 0.01 eV per atom on average in the coupling's effect on the formation energy.", "The hull is built from a list of measured and predicted phases of these elements, in the same method. Most of those were relaxed by a learned potential and then loosely by DFT, which in a few left the potential's cell as it was.", "In our tests the cohesive energies of 22 transition metals missed by 0.4 eV per atom on average, and a compound carries its elements' errors in proportion.", "The states at the Fermi level are averaged over about 0.1 eV.", "A label such as Au1 counts that element's sites, in the structure's order.", "The formation energy is relative to fcc Ca, fcc Au, hcp Zn and fcc Al.", "Our list of phases has no other structure of this formula, so none was compared."], "values": {"formation_energy_eV_per_atom": -0.496, "energy_above_hull_meV_per_atom": 42, "cohesive_energy_eV_per_atom": 2.89, "band_gap_eV": 0.0, "states_at_fermi_level_per_eV_per_atom": 0.44, "unenhanced_sommerfeld_coefficient_mJ_per_K2_per_mol_of_atoms": 1.03, "density_g_per_cm3": 8.16, "volume_Å3_per_atom": 19.52, "magnetic_order": "none", "formation_energy_with_spin_orbit_eV_per_atom": -0.511, "band_gap_with_spin_orbit_eV": 0.0, "states_at_fermi_level_with_spin_orbit_per_eV_per_atom": 0.44, "dimensions_of_bonding": 3, "is_polar": false, "nearest_neighbours_Å": {"Au–Zn": 2.53, "Zn–Al": 2.61, "Ca–Zn": 3.18}, "neighbours": {"Ca": "8 Zn (4 at 3.18 and 4 at 3.55 Å), 6 Au (4 at 3.18 and 2 at 3.52 Å) and 2 Al at 3.52 Å", "Au1": "4 Zn at 2.61 Å, 4 Al at 2.92 Å and 4 Ca at 3.52 Å [distorted cuboctahedron]", "Au2": "5 Zn (1 at 2.53 and 4 at 2.62 Å) and 4 Ca at 3.18 Å", "Zn1 and Zn2": "4 Au at 2.62 Å, 4 Zn at 2.92 Å and 4 Ca at 3.55 Å [distorted cuboctahedron]", "Zn3": "3 Au (1 at 2.53 and 2 at 2.61 Å), 2 Al at 2.61 Å and 4 Ca at 3.18 Å", "Al": "4 Zn at 2.61 Å, 4 Au at 2.92 Å and 4 Ca at 3.52 Å [distorted cuboctahedron]"}, "lowest_mixture_of_other_formulas": [{"formula": "CaAu2Zn4", "space_group": "P4_2/mnm", "share_of_atoms": 0.434, "formation_energy_eV_per_atom": -0.439, "structure_is_from": "Alexandria"}, {"formula": "Ca3Au4Al4", "space_group": "Immm", "share_of_atoms": 0.275, "formation_energy_eV_per_atom": -0.736, "structure_is_from": "Alexandria"}, {"formula": "Ca3Au4Zn4", "space_group": "Immm", "share_of_atoms": 0.209, "formation_energy_eV_per_atom": -0.619, "structure_is_by_analogy": true}, {"formula": "Ca4Zn51", "space_group": "R-3", "share_of_atoms": 0.082, "formation_energy_eV_per_atom": -0.196, "structure_is_from": "the Materials Project"}], "energy_above_that_mixture_meV_per_atom": 42}, "structure": {"cell": {"a": 4.123, "c": 11.479}, "sites": [["Ca", "2g", 0, 0.5, 0.2484], ["Au", "1a", 0, 0, 0], ["Au", "2g", 0, 0.5, 0.6403], ["Zn", "1c", 0.5, 0.5, 0.5], ["Zn", "1d", 0, 0, 0.5], ["Zn", "2g", 0, 0.5, 0.8611], ["Al", "1b", 0.5, 0.5, 0]], "relaxed_in": "r²SCAN", "before_relaxation": {"source": "a calculated one from the Alexandria database", "space_group": "P-4m2", "cell": {"a": 4.07, "c": 12.097}, "sites": [["Ca", "2g", 0, 0.5, 0.2476], ["Au", "1a", 0, 0, 0], ["Au", "2g", 0, 0.5, 0.6447], ["Zn", "1c", 0.5, 0.5, 0.5], ["Zn", "1d", 0, 0, 0.5], ["Zn", "2g", 0, 0.5, 0.8588], ["Al", "1b", 0.5, 0.5, 0]]}}, "notes_on_the_results": {"notes": ["No lower state came from starting with parallel spins."]}, "run_times": {"relaxation_and_ground_state": ["The learned potential PET-MAD, first guess at the structure, which DFT may not use (10 atoms): 15 s on 4 vCPUs (AMD EPYC).", "Our DFT code, r²SCAN single point, 5 runs (10 atoms): from 14 s (243 k-points, light settings) to 30 s (432 k-points) on 4 vCPUs (AMD EPYC), summing to 1.8 min.", "Our DFT code, r²SCAN relaxation (10 atoms, 196 k-points, 4 steps): 24 s on 4 vCPUs (AMD EPYC).", "Our DFT code, r²SCAN relaxation (10 atoms, 432 k-points, 5 steps): 21 s on 16 vCPUs (AMD EPYC).", "Our DFT code, r²SCAN single point with band energies (10 atoms, 256 k-points, bands at 121 k-points): 16 s on 16 vCPUs (AMD EPYC).", "Our DFT code, r²SCAN single point with density of states (10 atoms, 147 k-points, 1,176-point k-mesh for the density of states): 14 s on 16 vCPUs (AMD EPYC).", "Our DFT code, r²SCAN+SOC single point with density of states (10 atoms, 147 k-points, 1,176-point k-mesh for the density of states): 46 s on 16 vCPUs (AMD EPYC).", "Together these used 36 vCPU-minutes."]}}